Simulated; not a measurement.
{"material": "amorphous Al₀.₉Nb₀.₁O₁.₆ on monolayer MoS₂", "family": "amorphous insulators on monolayer channels", "design": {"channel": "MoS2", "host": "Al", "guest": "Nb", "share": 0.1, "nitrogen": 0}, "what": "one cell of amorphous Al₀.₉Nb₀.₁O₁.₆", "formula": "Al41Nb5O74", "method": "Quenched from the melt with the learned potential PET-MAD, which also gave the vibrations, and relaxed with its cell in r²SCAN (our DFT code). The gap with vibrations is from one snapshot, so its difference from the gap at rest is noisy. A gap is at Γ. It passes over one filled level for every 20 anions, and up to as many empty ones that are spread over fewer than ten atoms. Our DFT code is version 0.2.0, and VASP is version 6.6.1, in our patched build r10. PET-MAD gives forces in two ways, as the gradient of its energy and by a quicker direct prediction, which needn't agree with it. This cell was quenched with the gradient, and the glasses in the method's own check against measurements with the direct forces. The optical permittivity is from r²SCAN in VASP.", "check_against_measurements": {"summary": "This method failed its check, against 20 barriers for holes by photoemission on MoS₂ and WS₂ of one or more layers. A change of insulator was 1.31 eV off (root mean square), where 0.5 was allowed and predicting no change gives 1.28. The values were 1.0 eV off, and the worst, one each of TiO₂ and ZnO, 2.5 eV. Three changes of channel on silica were 0.95 eV off, against 0.57. Six conduction edges by internal photoemission were from 0.4 eV too low to 1.4 eV too high. These figures are from before hydrogen was tethered to the anions in the melt. The channel's gap, which the barrier for electrons subtracts, is unchecked, as are the density, the permittivity and the bonds.", "properties": {}}, "caveats": ["By our own rule, a cell is partly crystallised if its cations' strongest Bragg peak is over half a perfect crystal's. Glassy ones have 0.15 to 0.4 of it, and some lie between.", "The hybrid's gaps of these glasses can miss those of real films by about 2 eV either way. Silica's is 9.9 eV against a measured 8.9 (Afanas'ev and Stesmans, 2000)."], "quench_ps": 14.7, "partly_crystallised": false, "density_g_cm3": 3.264, "optical_permittivity_zz": 2.971, "gap_ev": {"r2scan": 4.239, "hse06": 5.426, "dielectric_dependent_pbe0": 7.075, "dielectric_dependent_pbe0_with_vibrations": 7.217}, "cations": {"Al": {"anions_around": 4.512, "median_bond_angstrom": 1.803}, "Nb": {"anions_around": 5.8, "median_bond_angstrom": 2.011}}, "largest_force_left_ev_angstrom": 0.044, "structure_from_learned_potential": {"lattice_angstrom": [[11.221, 0.0, 0.0], [0.0, 11.221, 0.0], [0.0, 0.0, 11.221]], "sites_fractional": [["O", 0.8218, 0.7523, 0.7958], ["Al", 0.2622, 0.5431, 0.8839], ["Al", 0.0803, 0.9854, 0.812], ["Al", 0.2129, 0.9427, 0.4022], ["Nb", 0.6756, 0.9875, 0.497], ["O", 0.4064, 0.5652, 0.4227], ["O", 0.5202, 0.9965, 0.6212], ["O", 0.7678, 0.899, 0.0036], ["O", 0.15, 0.0383, 0.3031], ["Al", 0.8034, 0.8964, 0.7272], ["O", 0.7881, 0.5512, 0.5915], ["Al", 0.948, 0.3515, 0.1852], ["O", 0.6931, 0.5208, 0.3515], ["O", 0.368, 0.2178, 0.3888], ["Al", 0.2813, 0.1341, 0.7687], ["Al", 0.771, 0.9475, 0.1655], ["O", 0.3995, 0.004, 0.0392], ["Al", 0.3051, 0.354, 0.6733], ["O", 0.7932, 0.086, 0.5537], ["Al", 0.2039, 0.4891, 0.1588], ["O", 0.7045, 0.0025, 0.7959], ["O", 0.7692, 0.3186, 0.4684], ["O", 0.5006, 0.5215, 0.1571], ["O", 0.0483, 0.3341, 0.9121], ["O", 0.4802, 0.2737, 0.0622], ["O", 0.8184, 0.3585, 0.096], ["Al", 0.8698, 0.2256, 0.5497], ["O", 0.4521, 0.7581, 0.0594], ["Al", 0.5599, 0.6613, 0.1191], ["O", 0.2464, 0.6426, 0.1447], ["O", 0.7811, 0.1074, 0.1052], ["O", 0.7084, 0.9604, 0.3312], ["Al", 0.5453, 0.0089, 0.7767], ["O", 0.9126, 0.8933, 0.4332], ["O", 0.0705, 0.0159, 0.987], ["O", 0.5375, 0.8627, 0.438], ["O", 0.2187, 0.4869, 0.7397], ["O", 0.6878, 0.6485, 0.0315], ["Al", 0.534, 0.5435, 0.326], ["Al", 0.05, 0.8725, 0.1015], ["O", 0.3283, 0.1961, 0.625], ["O", 0.1249, 0.9249, 0.5396], ["Nb", 0.6655, 0.2516, 0.0876], ["Al", 0.4169, 0.1328, 0.51], ["Al", 0.9183, 0.7893, 0.3205], ["O", 0.7208, 0.865, 0.598], ["Al", 0.2014, 0.302, 0.9485], ["Al", 0.0827, 0.4357, 0.403], ["Al", 0.239, 0.0127, 0.0002], ["O", 0.4396, 0.6539, 0.6892], ["O", 0.8926, 0.5847, 0.0607], ["O", 0.0531, 0.776, 0.2353], ["O", 0.4412, 0.1176, 0.8231], ["Al", 0.0751, 0.1672, 0.3335], ["O", 0.4314, 0.5071, 0.8955], ["O", 0.2455, 0.9925, 0.8393], ["Al", 0.9977, 0.4855, 0.9758], ["Al", 0.2975, 0.7452, 0.0419], ["O", 0.9398, 0.4104, 0.3286], ["O", 0.6517, 0.5569, 0.7843], ["O", 0.9927, 0.6163, 0.7309], ["O", 0.2534, 0.4282, 0.5304], ["Al", 0.3493, 0.5685, 0.5706], ["Al", 0.4265, 0.893, 0.5396], ["O", 0.8883, 0.1373, 0.9191], ["Al", 0.7629, 0.5, 0.0168], ["Al", 0.7531, 0.0465, 0.9422], ["O", 0.0137, 0.474, 0.5354], ["O", 0.1579, 0.5439, 0.3184], ["O", 0.9012, 0.2758, 0.6899], ["O", 0.2816, 0.288, 0.8155], ["Nb", 0.8092, 0.5893, 0.7497], ["O", 0.9371, 0.968, 0.1617], ["Al", 0.1823, 0.6977, 0.2847], ["O", 0.1079, 0.5891, 0.9257], ["Al", 0.5127, 0.8994, 0.0222], ["Al", 0.9748, 0.9898, 0.5351], ["O", 0.5173, 0.3861, 0.3779], ["Nb", 0.8323, 0.508, 0.4323], ["O", 0.2094, 0.869, 0.0699], ["O", 0.3331, 0.8469, 0.6569], ["O", 0.5687, 0.6957, 0.2714], ["Al", 0.6312, 0.2792, 0.4], ["O", 0.0614, 0.434, 0.1169], ["Al", 0.0339, 0.7133, 0.8561], ["Al", 0.4691, 0.4287, 0.0314], ["O", 0.9974, 0.2027, 0.1902], ["Al", 0.1025, 0.5446, 0.6428], ["O", 0.1504, 0.3027, 0.3636], ["Al", 0.18, 0.8094, 0.6311], ["O", 0.1025, 0.1382, 0.768], ["O", 0.5744, 0.1479, 0.4708], ["O", 0.9763, 0.7862, 0.986], ["O", 0.1058, 0.8246, 0.7721], ["Al", 0.8281, 0.7393, 0.0498], ["O", 0.6494, 0.2461, 0.2455], ["O", 0.4392, 0.4357, 0.6512], ["Al", 0.9505, 0.0999, 0.0738], ["O", 0.9889, 0.1437, 0.4708], ["O", 0.2653, 0.4361, 0.0095], ["O", 0.8559, 0.4816, 0.8774], ["O", 0.3151, 0.3974, 0.2209], ["Al", 0.9764, 0.2267, 0.8126], ["O", 0.9433, 0.9673, 0.7006], ["O", 0.2025, 0.6582, 0.5877], ["Al", 0.3976, 0.7753, 0.7837], ["O", 0.6088, 0.1161, 0.9785], ["O", 0.3438, 0.001, 0.4679], ["Al", 0.5043, 0.5267, 0.7589], ["O", 0.6336, 0.4074, 0.0008], ["O", 0.5027, 0.8739, 0.8559], ["O", 0.2595, 0.7984, 0.3708], ["Al", 0.5965, 0.845, 0.2955], ["O", 0.807, 0.79, 0.2047], ["Nb", 0.338, 0.3738, 0.3784], ["Al", 0.4357, 0.1471, 0.9812], ["O", 0.3013, 0.7039, 0.8881], ["O", 0.6007, 0.9101, 0.1519], ["O", 0.9016, 0.6477, 0.3889], ["O", 0.2648, 0.1717, 0.0082]]}, "structure_after_r2scan": {"lattice_angstrom": [[11.226, 0.029, -0.038], [0.029, 11.301, -0.11], [-0.038, -0.11, 11.047]], "sites_fractional": [["O", 0.8052, 0.7515, 0.7952], ["Al", 0.2634, 0.5419, 0.8849], ["Al", 0.08, 0.9841, 0.8096], ["Al", 0.2098, 0.9457, 0.4048], ["Nb", 0.6729, 0.994, 0.4993], ["O", 0.405, 0.5668, 0.4215], ["O", 0.516, 0.9982, 0.6194], ["O", 0.771, 0.9004, 0.0015], ["O", 0.1511, 0.0364, 0.2991], ["Al", 0.8002, 0.8947, 0.7287], ["O", 0.7884, 0.5557, 0.5875], ["Al", 0.9517, 0.35, 0.1836], ["O", 0.6951, 0.5163, 0.3443], ["O", 0.3758, 0.2148, 0.3834], ["Al", 0.2771, 0.1352, 0.7676], ["Al", 0.7736, 0.9505, 0.1659], ["O", 0.3995, 0.0059, 0.0414], ["Al", 0.2991, 0.3532, 0.6712], ["O", 0.8012, 0.0842, 0.5521], ["Al", 0.2043, 0.4911, 0.1615], ["O", 0.6998, 0.0031, 0.7947], ["O", 0.7709, 0.3188, 0.4683], ["O", 0.4985, 0.5236, 0.157], ["O", 0.0472, 0.3343, 0.9126], ["O", 0.4807, 0.2756, 0.0633], ["O", 0.8189, 0.3584, 0.097], ["Al", 0.8722, 0.2262, 0.5469], ["O", 0.452, 0.7587, 0.0616], ["Al", 0.5597, 0.6603, 0.1185], ["O", 0.2489, 0.6436, 0.1491], ["O", 0.7824, 0.108, 0.1063], ["O", 0.7138, 0.9648, 0.3333], ["Al", 0.5407, 0.0092, 0.7777], ["O", 0.9217, 0.8886, 0.436], ["O", 0.0702, 0.0135, 0.9861], ["O", 0.5403, 0.8672, 0.4329], ["O", 0.2164, 0.488, 0.7381], ["O", 0.6874, 0.6478, 0.0298], ["Al", 0.5348, 0.5443, 0.3265], ["Al", 0.0515, 0.8736, 0.1029], ["O", 0.3237, 0.1963, 0.6217], ["O", 0.1267, 0.9343, 0.5469], ["Nb", 0.6661, 0.2531, 0.088], ["Al", 0.4178, 0.1322, 0.51], ["Al", 0.9203, 0.7869, 0.3206], ["O", 0.7205, 0.8693, 0.594], ["Al", 0.1996, 0.303, 0.951], ["Al", 0.0899, 0.4331, 0.4086], ["Al", 0.2389, 0.0129, 0.0002], ["O", 0.4376, 0.6492, 0.6892], ["O", 0.8924, 0.5855, 0.0639], ["O", 0.0548, 0.775, 0.2345], ["O", 0.4379, 0.1193, 0.8236], ["Al", 0.0777, 0.1659, 0.3308], ["O", 0.4304, 0.505, 0.8941], ["O", 0.2454, 0.9933, 0.8366], ["Al", 0.9972, 0.4873, 0.9758], ["Al", 0.2976, 0.7449, 0.0453], ["O", 0.945, 0.406, 0.3308], ["O", 0.6503, 0.5464, 0.7809], ["O", 0.9889, 0.6214, 0.7354], ["O", 0.2485, 0.4279, 0.5239], ["Al", 0.345, 0.568, 0.5694], ["Al", 0.4253, 0.8919, 0.5325], ["O", 0.8874, 0.1369, 0.9182], ["Al", 0.7633, 0.4993, 0.0174], ["Al", 0.7524, 0.0466, 0.9424], ["O", 0.0124, 0.4743, 0.5379], ["O", 0.1556, 0.5442, 0.3199], ["O", 0.9015, 0.276, 0.69], ["O", 0.276, 0.2891, 0.8144], ["Nb", 0.8051, 0.59, 0.7504], ["O", 0.9384, 0.9688, 0.1634], ["Al", 0.1815, 0.6966, 0.2904], ["O", 0.1101, 0.5883, 0.9289], ["Al", 0.51, 0.8986, 0.0246], ["Al", 0.972, 0.993, 0.5382], ["O", 0.5197, 0.389, 0.3829], ["Nb", 0.8348, 0.5075, 0.4276], ["O", 0.2106, 0.8698, 0.07], ["O", 0.3357, 0.8426, 0.6515], ["O", 0.574, 0.6949, 0.2732], ["Al", 0.6316, 0.2817, 0.4037], ["O", 0.0627, 0.4345, 0.1173], ["Al", 0.0424, 0.7137, 0.8595], ["Al", 0.4678, 0.4283, 0.0307], ["O", 0.0005, 0.2022, 0.1869], ["Al", 0.098, 0.5489, 0.6465], ["O", 0.154, 0.3, 0.3597], ["Al", 0.1808, 0.8105, 0.6269], ["O", 0.1001, 0.136, 0.7668], ["O", 0.5768, 0.1532, 0.478], ["O", 0.9761, 0.7848, 0.9867], ["O", 0.1091, 0.8234, 0.7719], ["Al", 0.8274, 0.7389, 0.0488], ["O", 0.6485, 0.2458, 0.2474], ["O", 0.4333, 0.4321, 0.6464], ["Al", 0.9504, 0.0975, 0.0726], ["O", 0.9922, 0.1445, 0.4688], ["O", 0.2666, 0.4367, 0.0103], ["O", 0.8561, 0.4818, 0.877], ["O", 0.3168, 0.3976, 0.2198], ["Al", 0.9754, 0.2255, 0.8134], ["O", 0.941, 0.9636, 0.7053], ["O", 0.1984, 0.6574, 0.5878], ["Al", 0.3962, 0.773, 0.7823], ["O", 0.6085, 0.118, 0.9792], ["O", 0.3445, 0.0022, 0.4636], ["Al", 0.5024, 0.5215, 0.7556], ["O", 0.6333, 0.4071, 0.0019], ["O", 0.4997, 0.8742, 0.8556], ["O", 0.2541, 0.7984, 0.3831], ["Al", 0.6094, 0.8426, 0.2944], ["O", 0.8051, 0.7927, 0.2061], ["Nb", 0.3418, 0.3694, 0.3772], ["Al", 0.4338, 0.1478, 0.9842], ["O", 0.301, 0.7025, 0.8885], ["O", 0.6036, 0.9101, 0.1516], ["O", 0.9023, 0.6457, 0.3837], ["O", 0.2633, 0.1725, 0.0088]]}, "run_times": ["r²SCAN and HSE06 on the channel in our DFT code, 2 runs (3 to 12 atoms): 8 to 30 s each on 16 vCPUs (AMD EPYC, Intel Xeon).", "melt and quench of the film with PET-MAD, 16 runs (142 atoms): 1,192 to 1,710 s each on 4 vCPUs (Intel Xeon).", "relaxation of the sheet on the film with PET-MAD and D3, 16 runs (178 atoms): 500 to 867 s each on 4 vCPUs (AMD EPYC).", "r²SCAN+rVV10 relaxation of the stack in our DFT code, 16 runs (178 atoms): 46 to 135 s each on 16 vCPUs (AMD EPYC, Intel Xeon).", "melt, quench and vibrations of the glass with PET-MAD, on its energy's gradient, 6 runs (120 atoms): 4,209 to 6,207 s each on 4 vCPUs (AMD EPYC).", "r²SCAN relaxation of the glass in our DFT code, 6 runs (120 atoms): 85 to 287 s each on 16 vCPUs (AMD EPYC, Intel Xeon).", "levels of the glass in our DFT code, once with HSE06 and twice with dielectric-dependent PBE0, 6 runs (120 atoms): 135 to 245 s each on 16 vCPUs (AMD EPYC)."]}